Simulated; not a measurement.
{"formula": "VCrC2", "space_group": "R-3m", "property": "orbital make-up of the electronic states", "method": {"name": "r²SCAN, with Löwdin's projections of the states", "program": "our DFT code", "known_error": "In our tests on 61 crystals, our DFT code and VASP agreed within 0.05 eV on a centre and 1 point on a share nine times in ten, but another choice of orbitals often changes a share by 10 to 60% of itself, and typically moves a centre by 0.1 eV, or by 0.3 for an early metal's d and 0.7 for a metal's p."}, "notes": ["Our DFT code projects the states on free atoms' orbitals, made orthogonal by Löwdin's method, and our own script averages over energy, so counts and shares are approximate.", "A shell's centre is the mean energy of the middle 80% of its filled states, over all its element's atoms, and its marks are the means around their 10% and 90% points. Its count includes its share of the bonds, so a formally empty shell has one too.", "Energies are from the Fermi level, and states are counted down to −17 eV. A shell may have gaps between its marks, so its centre is a mean and needn't be a level. Weight in a distant band can pull a mark far out, and the centre too.", "Densities of states are of both spins, and are converged to about 5%, except beside narrow peaks and in dips. Those at the Fermi level are averaged over about 0.1 eV, so beside a steep edge they take in its tail.", "The rest of the states lies in shells that aren't named, such as most elements' outer s, or in no orbital, as between the atoms. Most metals' empty p shells aren't projected on, so their neighbours' counts and shares take in part of that weight.", "The remaining notes are on the crystal's structure and ground state.", "r²SCAN puts the magnetic metals Cr, Fe and Co too low in energy beside many of their compounds, so one that has been made can seem unstable, most of all where that element is among its competing phases.", "r²SCAN can give a metal moments that are too large, or that the real one lacks, and can choose the wrong order."], "caution": "The crystal's structure or ground state is in some doubt; see the notes after the results.", "structure": {"cell": {"a": 2.942, "c": 14.217}, "sites": [["V", "3a", 0, 0, 0], ["Cr", "3b", 0, 0, 0.5], ["C", "6c", 0, 0, 0.2504]], "relaxed_in": "r²SCAN", "starting_structure": "a calculated one from the Alexandria database"}, "values": {"filled_shells": {"V 3d": {"electrons_per_atom": 3.7, "centre_eV": -3.96, "lower_mark_eV": null, "upper_mark_eV": -0.8}, "Cr 3d": {"electrons_per_atom": 4.9, "centre_eV": -3.31, "lower_mark_eV": -7.9, "upper_mark_eV": -0.6}, "C 2p": {"electrons_per_atom": 3.3, "centre_eV": -4.49, "lower_mark_eV": -6.5, "upper_mark_eV": -1.7}}, "states_at_the_fermi_level_per_eV_per_atom": 0.31, "mean_states_per_eV_per_atom_in_ranges_from_the_fermi_level": {"−1.5 to 0 eV": 0.47, "−0.3 to 0 eV": 0.25, "0 to 0.3 eV": 0.51, "0 to 1.5 eV": 0.75}, "shares_at_the_fermi_level_percent": {"V 3d": 47, "Cr 3d": 34, "C 2p": 16, "the rest": 2}, "states_at_the_fermi_level_per_eV_per_atom_of_its_element": {"V 3d": 0.57, "Cr 3d": 0.42, "C 2p": 0.1}}, "ground_state": {"method": "r²SCAN", "program": "our DFT code", "energy_above_hull_meV_per_atom": 93, "magnetic_order": "antiferromagnetic"}, "notes_on_the_results": {"notes": ["Part of V 3d lies far down, among the s bands, which pull its lower mark down to −8.7 eV, so that isn't given as a value.", "Within 1.5 eV of the Fermi level the density of states, per eV and atom and averaged over about 0.1 eV, is highest (1.08) at the upper end of that range. Within 1.5 eV of the Fermi level it is lowest (0.24) at −0.15 eV.", "The remaining notes are on the crystal's structure and ground state.", "In its magnetic order, a distortion strains the crystal by up to 1.0%, which is averaged out in the structure that is given."]}, "run_times": {"this_property": ["Our DFT code, r²SCAN single point with density of states (8 atoms, 768 k-points, 4,312-point k-mesh for the density of states, spin-polarised): 34 s on 16 vCPUs (AMD EPYC)."]}}